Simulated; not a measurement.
{"series": "On GaN(0001), with three F for every four top Ga atoms, one Ga atom takes one Br after another", "what_changes": "their number", "about": "These values are gathered from the members' own records, and the series may have further members that aren't given here. A pair of members is compared in the methods that have both. The methods disagree on it if two put it in opposite orders, each by more than any stated margin, and it's otherwise too close to tell if one is within that margin. Signs are counted likewise. A percentage is null where the mean size is within the margin. Agreement between methods doesn't show that they're right.", "quantities": [{"quantity": "the energy to take up the last ligand from its acid, in eV", "methods_and_checks": ["A model of a step in thermal atomic layer etching. Materials and reagents are varied systematically, so this pair needn't be a known or workable etch. Each value is the energy of its equation's right side less the left, so a large positive one is a very unfavourable step. What isn't in square brackets is a gas. Each gas is the one written molecule, though some would condense or form dimers, as those of Al and Ga do strongly. Plane-wave PAW DFT, with no zero-point terms. Learned potentials proposed the structures, r²SCAN+rVV10 converged them, and any other method is a single point on those. RPBE has no dispersion term, so can put a state that dispersion binds, as it does a large adsorbed molecule, far too high. This sort missed our check against the temperatures at which chlorosilanes and TiCl₄ begin to etch fluoride powders, which tests only an order. Over 17 cases, the energy of an atom's whole removal from one flat face in r²SCAN+rVV10 put 28 of 38 like pairs (74%) in the measured order, where the mark was 75% and chance gives 50%. Those cases rest on seven slabs, and no other ligand or sort of surface was tested. With two or more ligands on the atom, one search alone can miss a far lower form. "], "members": [{"member": "1", "note": "[surface] + HBr → [Ga with 1 Br] + HF. With 1 Br, 1 of the surface's own F has gone to a new site, and that state's energy includes this, on which the methods can differ much. With 1 Br, a ligand is mainly bonded to a neighbouring Ga atom. Its own record lists a doubt.", "r²SCAN+rVV10": -0.69, "HSE06-D3(BJ)": -0.94, "rev-vdW-DF2": -0.7, "RPBE": -0.5, "ωB97M-V": -0.7}, {"member": "2", "note": "[Ga with 1 Br] + HBr → [Ga with 2 Br] + HF. With 1 Br, 1 of the surface's own F has gone to a new site, and that state's energy includes this, on which the methods can differ much. With 1 Br, a ligand is mainly bonded to a neighbouring Ga atom. With 2 Br, a ligand is mainly bonded to a neighbouring Ga atom. Its own record lists a doubt.", "r²SCAN+rVV10": -0.56, "HSE06-D3(BJ)": -0.82, "rev-vdW-DF2": -0.57, "RPBE": -0.35, "ωB97M-V": -0.59}, {"member": "3", "note": "[Ga with 2 Br] + HBr → [Ga with 3 Br] + HF. With 2 Br, a ligand is mainly bonded to a neighbouring Ga atom. With 3 Br, 1 of the surface's own F has gone to a new site, and that state's energy includes this, on which the methods can differ much. With 3 Br, a ligand is mainly bonded to a neighbouring Ga atom. Its own record lists a doubt.", "r²SCAN+rVV10": -0.49, "HSE06-D3(BJ)": -0.76, "rev-vdW-DF2": -0.49, "RPBE": -0.27, "ωB97M-V": -0.54}], "agreement": {"margin": 0.03, "all methods but RPBE": {"on_each_member's_sign": {"agree": 3, "disagree": 0}, "on_each_pair's_order": {"agree": 3, "disagree": 0}}, "all methods": {"on_each_member's_sign": {"agree": 3, "disagree": 0}, "on_each_pair's_order": {"agree": 3, "disagree": 0}}, "HSE06-D3(BJ) against r²SCAN+rVV10": {"on_each_member's_sign": {"agree": 3, "disagree": 0}, "on_each_pair's_order": {"agree": 3, "disagree": 0}, "mean_difference": -0.26, "mean_absolute_difference_as_percent_of_the_mean_size": 44.8, "mean_absolute_difference_in_changes_between_members_as_percent_of_their_mean_size": 10.0}, "rev-vdW-DF2 against r²SCAN+rVV10": {"on_each_member's_sign": {"agree": 3, "disagree": 0}, "on_each_pair's_order": {"agree": 3, "disagree": 0}, "mean_difference": -0.00667, "mean_absolute_difference_as_percent_of_the_mean_size": 1.1, "mean_absolute_difference_in_changes_between_members_as_percent_of_their_mean_size": 5.0}, "ωB97M-V against r²SCAN+rVV10": {"on_each_member's_sign": {"agree": 3, "disagree": 0}, "on_each_pair's_order": {"agree": 3, "disagree": 0}, "mean_difference": -0.03, "mean_absolute_difference_as_percent_of_the_mean_size": 5.2, "mean_absolute_difference_in_changes_between_members_as_percent_of_their_mean_size": 20.0}, "RPBE against r²SCAN+rVV10": {"on_each_member's_sign": {"agree": 3, "disagree": 0}, "on_each_pair's_order": {"agree": 3, "disagree": 0}, "mean_difference": 0.207, "mean_absolute_difference_as_percent_of_the_mean_size": 35.6, "mean_absolute_difference_in_changes_between_members_as_percent_of_their_mean_size": 15.0}}}, {"quantity": "the energy to take up the last ligand from another reagent, in eV", "methods_and_checks": ["A model of a step in thermal atomic layer etching. Materials and reagents are varied systematically, so this pair needn't be a known or workable etch. Each value is the energy of its equation's right side less the left, so a large positive one is a very unfavourable step. What isn't in square brackets is a gas. Each gas is the one written molecule, though some would condense or form dimers, as those of Al and Ga do strongly. Plane-wave PAW DFT, with no zero-point terms. Learned potentials proposed the structures, r²SCAN+rVV10 converged them, and any other method is a single point on those. RPBE has no dispersion term, so can put a state that dispersion binds, as it does a large adsorbed molecule, far too high. This sort missed our check against the temperatures at which chlorosilanes and TiCl₄ begin to etch fluoride powders, which tests only an order. Over 17 cases, the energy of an atom's whole removal from one flat face in r²SCAN+rVV10 put 28 of 38 like pairs (74%) in the measured order, where the mark was 75% and chance gives 50%. Those cases rest on seven slabs, and no other ligand or sort of surface was tested. With two or more ligands on the atom, one search alone can miss a far lower form. "], "members": [{"member": "1", "note": "[surface] + SiBr₄ → [Ga with 1 Br] + SiFBr₃. With 1 Br, 1 of the surface's own F has gone to a new site, and that state's energy includes this, on which the methods can differ much. With 1 Br, a ligand is mainly bonded to a neighbouring Ga atom. Its own record lists a doubt.", "r²SCAN+rVV10": -1.24, "HSE06-D3(BJ)": -1.35, "rev-vdW-DF2": -1.18, "RPBE": -0.95, "ωB97M-V": -1.23}, {"member": "2", "note": "[Ga with 1 Br] + SiBr₄ → [Ga with 2 Br] + SiFBr₃. With 1 Br, 1 of the surface's own F has gone to a new site, and that state's energy includes this, on which the methods can differ much. With 1 Br, a ligand is mainly bonded to a neighbouring Ga atom. With 2 Br, a ligand is mainly bonded to a neighbouring Ga atom. Its own record lists a doubt.", "r²SCAN+rVV10": -1.11, "HSE06-D3(BJ)": -1.23, "rev-vdW-DF2": -1.05, "RPBE": -0.8, "ωB97M-V": -1.12}, {"member": "3", "note": "[Ga with 2 Br] + SiBr₄ → [Ga with 3 Br] + SiFBr₃. With 2 Br, a ligand is mainly bonded to a neighbouring Ga atom. With 3 Br, 1 of the surface's own F has gone to a new site, and that state's energy includes this, on which the methods can differ much. With 3 Br, a ligand is mainly bonded to a neighbouring Ga atom. Its own record lists a doubt.", "r²SCAN+rVV10": -1.04, "HSE06-D3(BJ)": -1.17, "rev-vdW-DF2": -0.97, "RPBE": -0.73, "ωB97M-V": -1.07}], "agreement": {"margin": 0.03, "all methods but RPBE": {"on_each_member's_sign": {"agree": 3, "disagree": 0}, "on_each_pair's_order": {"agree": 3, "disagree": 0}}, "all methods": {"on_each_member's_sign": {"agree": 3, "disagree": 0}, "on_each_pair's_order": {"agree": 3, "disagree": 0}}, "HSE06-D3(BJ) against r²SCAN+rVV10": {"on_each_member's_sign": {"agree": 3, "disagree": 0}, "on_each_pair's_order": {"agree": 3, "disagree": 0}, "mean_difference": -0.12, "mean_absolute_difference_as_percent_of_the_mean_size": 10.6, "mean_absolute_difference_in_changes_between_members_as_percent_of_their_mean_size": 10.0}, "rev-vdW-DF2 against r²SCAN+rVV10": {"on_each_member's_sign": {"agree": 3, "disagree": 0}, "on_each_pair's_order": {"agree": 3, "disagree": 0}, "mean_difference": 0.0633, "mean_absolute_difference_as_percent_of_the_mean_size": 5.6, "mean_absolute_difference_in_changes_between_members_as_percent_of_their_mean_size": 5.0}, "ωB97M-V against r²SCAN+rVV10": {"on_each_member's_sign": {"agree": 3, "disagree": 0}, "on_each_pair's_order": {"agree": 3, "disagree": 0}, "mean_difference": -0.01, "mean_absolute_difference_as_percent_of_the_mean_size": 1.5, "mean_absolute_difference_in_changes_between_members_as_percent_of_their_mean_size": 20.0}, "RPBE against r²SCAN+rVV10": {"on_each_member's_sign": {"agree": 3, "disagree": 0}, "on_each_pair's_order": {"agree": 3, "disagree": 0}, "mean_difference": 0.303, "mean_absolute_difference_as_percent_of_the_mean_size": 26.8, "mean_absolute_difference_in_changes_between_members_as_percent_of_their_mean_size": 10.0}}}]}